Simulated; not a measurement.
{"title": "Mo dissolved in RhSi", "series": ["Guests in RhSi, between the sites", "Guests in RhSi, on the Rh site", "Guests in RhSi, on the Si site", "Mo in silicides, between the sites", "Mo in silicides, on a metal's site", "Mo in silicides, on a non-metal's site"], "method": "Plane-wave PAW DFT in our DFT code, in a neutral periodic cell of the ideal crystal, of fixed size, at 0 K, with no zero-point energy or spin–orbit coupling. The learned potential PET-OMat-S 1.0 proposed starting structures, and gives none of the values. r²SCAN relaxed them with quicker settings: a 2×2×2 k-mesh, a smearing of 0.2 eV, coarser grids, larger cores for a host's late metals, and plane waves that fade out around 390 eV. r²SCAN's energies are single points at those structures, on a 6×6×5 mesh (interpolated from a coarser one) with that cutoff at 450 eV and a search for lower electronic and magnetic states, and are extrapolated from a smearing of 0.1 eV to none. PBEsol, RPBE and optB86b-vdW gave single points on the coarse mesh, with spin only where r²SCAN has moments and with those structures stretched to each one's own lattice, and take r²SCAN's correction for the mesh.", "definitions": "A solution energy is that of putting one guest atom in the crystal, and is positive where that costs energy. The guest comes from body-centred cubic Mo. A removed host atom goes to a reservoir at either of two limits. Each is where the host meets that pure element (face-centred cubic Rh; diamond-cubic Si) or, if that comes first, where the other element's vacancies cost nothing. Each method has its own limits, which are named as in r²SCAN. These are outer bounds, which ignore antisites, the host's other compounds and any that the guest would form. A relaxation volume is by how much the defect would swell the crystal at a fixed shape (which the bulk modulus also assumes), from the cell's pressure. The strain energy is roughly what that swelling would take off the solution energy, and hasn't been taken off. A route's highest saddle includes the making of any vacancy, and so is its activation energy in equilibrium, along its easiest direction. Routes and sites that aren't listed aren't compared, and may be lower.", "known_errors": "These solution energies haven't been checked against measurements. Interstitials' barriers in compounds haven't been checked against measurements. In compounds, activation energies were on average 51% off the measured ones, and 9 of 10 were too high. That misses our mark for the values. In tests, a final mesh 1.6 times as dense moved 9 solution energies by 0.03 eV on average (0.9% of their size, and 0.06 eV at most). Cells of twice the size moved 15 solution energies by 0.05 eV on average (1.4% of their size, and 0.19 eV at most). VASP in our DFT code's place moved 9 solution energies by 0.01 eV on average (0.3% of their size, and 0.03 eV at most).", "doubts": ["Some of these results are doubtful; see the notes after them."], "host": {"name": "RhSi", "structure": "MnP type", "space_group": "Pnma (62)", "r²SCAN lattice constants, Å": [5.545, 3.092, 6.376], "r²SCAN bulk modulus, GPa": 218, "supercell": "96 sites, at least 11.26 Å from their images", "formation energy, eV per atom": {"r²SCAN": -0.85, "PBEsol": -0.88, "RPBE": -0.79, "optB86b-vdW": -0.78}, "r²SCAN mean Bader charges, e": {"Rh": -0.81, "Si": 0.81}, "r²SCAN chemical potentials, in eV from the pure elements'": {"Rh-rich": {"Rh": 0.0, "Si": -1.69}, "Si-rich": {"Rh": -1.69, "Si": 0.0}}}, "sites": {"on the Rh site": {"solution energy, eV": {"against pure Rh": {"r²SCAN": 1.99, "PBEsol": 1.92, "RPBE": 1.84, "optB86b-vdW": 1.87}, "Rh-rich": {"r²SCAN": 1.99, "PBEsol": 1.92, "RPBE": 1.84, "optB86b-vdW": 1.87}, "Si-rich": {"r²SCAN": 0.3, "PBEsol": 0.15, "RPBE": 0.26, "optB86b-vdW": 0.3}}, "agreement": "r²SCAN, PBEsol, RPBE and optB86b-vdW put its value against pure Rh from 1.84 to 1.99 eV, a spread of 8% of r²SCAN's value.", "in r²SCAN": {"guest's nearest atoms' distances, Å": {"Si": [2.47, 2.47, 2.48, 2.51, 2.53, 2.53], "Rh": [2.84, 2.92, 2.99, 2.99, 3.06, 3.06]}, "guest's Bader charge, e": 0.38, "guest's Bader volume, Å³": 14.6, "guest's moment, μB": 0.69, "relaxation volume, Å³": 3.6, "those distances in the perfect crystal, Å": {"Si": [2.41, 2.41, 2.42, 2.47, 2.51, 2.51], "Rh": [2.84, 2.84, 3.01, 3.01, 3.09, 3.09]}, "guest's distance from the site, Å": 0.06, "largest move of a host atom, Å": 0.07, "strain energy of the fixed cell, eV": 0.01, "atoms around the guest (x y z from it, Å)": "Si -1.08 1.52 1.62; Si -1.08 -1.52 1.62; Si -1.85 0.00 -1.65; Si 0.94 0.00 2.33; Si 1.75 1.58 -0.91; Si 1.75 -1.58 -0.91; Rh 2.76 0.00 0.63; Rh -2.85 0.00 0.64; Rh -0.06 1.58 -2.54; Rh -0.06 -1.58 -2.54; Rh -0.03 3.06 0.06; Rh -0.03 -3.06 0.06"}}, "on the Si site": {"solution energy, eV": {"against pure Si": {"r²SCAN": 3.59, "PBEsol": 3.83, "RPBE": 3.36, "optB86b-vdW": 3.42}, "Rh-rich": {"r²SCAN": 1.9, "PBEsol": 2.06, "RPBE": 1.78, "optB86b-vdW": 1.85}, "Si-rich": {"r²SCAN": 3.59, "PBEsol": 3.83, "RPBE": 3.36, "optB86b-vdW": 3.42}}, "agreement": "r²SCAN, PBEsol, RPBE and optB86b-vdW put its value against pure Si from 3.36 to 3.83 eV, a spread of 13% of r²SCAN's value.", "in r²SCAN": {"guest's nearest atoms' distances, Å": {"Rh": [2.41, 2.41, 2.5, 2.56, 2.63, 2.63], "Si": [2.68, 2.68]}, "guest's Bader charge, e": 1.0, "guest's Bader volume, Å³": 13.2, "guest's moment, μB": 0.0, "relaxation volume, Å³": 7.1, "those distances in the perfect crystal, Å": {"Rh": [2.41, 2.41, 2.42, 2.47, 2.51, 2.51], "Si": [2.66, 2.66, 3.09, 3.09]}, "guest's distance from the site, Å": 0.19, "largest move of a host atom, Å": 0.2, "strain energy of the fixed cell, eV": 0.03, "atoms around the guest (x y z from it, Å)": "Rh -0.88 -1.75 1.41; Rh -0.88 1.75 1.41; Rh -0.87 0.00 -2.35; Rh 1.89 0.00 -1.74; Rh 1.88 -1.66 0.80; Rh 1.88 1.66 0.80; Si -1.96 1.61 -0.88; Si -1.96 -1.61 -0.88; Si 0.15 3.18 -0.17; Si 0.15 -3.18 -0.17; Si -2.60 0.00 2.28"}}, "added, as an interstitial": {"solution energy, eV": {"r²SCAN": 4.25, "PBEsol": 4.28, "RPBE": 3.91, "optB86b-vdW": 4.02}, "agreement": "r²SCAN, PBEsol, RPBE and optB86b-vdW put it from 3.91 to 4.28 eV, a spread of 9% of r²SCAN's value.", "in r²SCAN": {"form": "The guest is on a site of Rh, 0.05 Å from its centre. An atom of Rh (2.6 Å from the guest) lies off the sites, 2.2 Å from an atom of Si.", "guest's nearest atoms' distances, Å": {"Si": [2.46, 2.46, 2.48, 2.5, 2.69, 2.69], "Rh": [2.61, 2.83, 2.89, 3.14, 3.14, 3.15, 3.15]}, "guest's Bader charge, e": 0.5, "guest's Bader volume, Å³": 14.4, "guest's moment, μB": 0.68, "relaxation volume, Å³": 23.1, "atoms around the guest (x y z from it, Å)": "Si 1.06 -1.53 -1.60; Si 1.07 1.53 -1.60; Si 1.78 0.00 1.73; Si -0.95 0.00 -2.32; Rh -1.74 0.00 1.95; Si -1.72 1.89 0.82; Si -1.72 -1.89 0.82; Rh -2.75 0.00 -0.66; Rh 2.82 0.00 -0.62; Rh 0.03 3.13 -0.06; Rh 0.03 -3.14 -0.06; Rh 0.08 1.81 2.58; Rh 0.08 -1.81 2.58", "strain energy of the fixed cell, eV": 0.28}}}, "compared": {"Rh-rich": {"lowest of these sites": {"r²SCAN": "Si site", "PBEsol": "Rh site", "RPBE": "Si site", "optB86b-vdW": "Si site"}, "each route's highest saddle over the guest on its lowest site, eV": {"as an interstitial": {"r²SCAN": 3.23, "PBEsol": 3.29, "RPBE": 2.99, "optB86b-vdW": 3.07}, "by Rh vacancies": {"r²SCAN": 5.65, "PBEsol": 5.45, "RPBE": 5.11, "optB86b-vdW": 5.15}}, "lowest of these routes": {"r²SCAN": "as an interstitial", "PBEsol": "as an interstitial", "RPBE": "as an interstitial", "optB86b-vdW": "as an interstitial"}}, "Si-rich": {"lowest of these sites": {"r²SCAN": "Rh site", "PBEsol": "Rh site", "RPBE": "Rh site", "optB86b-vdW": "Rh site"}, "each route's highest saddle over the guest on its lowest site, eV": {"as an interstitial": {"r²SCAN": 4.83, "PBEsol": 5.06, "RPBE": 4.5, "optB86b-vdW": 4.63}, "by Rh vacancies": {"r²SCAN": 3.88, "PBEsol": 3.68, "RPBE": 3.47, "optB86b-vdW": 3.57}}, "lowest of these routes": {"r²SCAN": "by Rh vacancies", "PBEsol": "by Rh vacancies", "RPBE": "by Rh vacancies", "optB86b-vdW": "by Rh vacancies"}}}, "notes_on_the_results": {"doubts": ["The route by Rh vacancies has doubts, which its own record lists."]}, "run_times": ["r²SCAN relaxation of the perfect supercell, in our DFT code (96 atoms): 36 s on 16 vCPUs (AMD EPYC).", "r²SCAN single points at the full cutoff, on the fine mesh with a search for lower electronic states, and on the coarse mesh, in our DFT code, 11 runs (96 to 97 atoms): 22 to 65 s each on one H100.", "single points in PBEsol, RPBE, optB86b-vdW, in our DFT code, 4 runs (96 to 97 atoms): 8 to 69 s each on one H100.", "relaxations of a reference crystal or molecule in each functional, in our DFT code, 8 runs (1 to 8 atoms): 5 to 69 s each on 8 vCPUs (AMD EPYC).", "a search for single sites' forms with the learned potential PET-OMat-S 1.0, which only proposes structures, 2 runs (96 atoms): 41 to 53 s each on 4 vCPUs (AMD EPYC).", "r²SCAN relaxations of one site, in our DFT code, 2 runs (96 atoms): 103 to 177 s each on 8 vCPUs (AMD EPYC 9755).", "a search for forms and paths with the learned potential PET-OMat-S 1.0, which only proposes structures, 2 runs (97 atoms): 1,039 to 1,348 s each on 8 vCPUs (AMD EPYC).", "a stretch of the search for the lowest path, which is many r²SCAN relaxations and elastic bands, in our DFT code (97 atoms): 753 s on one H100."]}